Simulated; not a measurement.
{"formula": "FrGa(SO4)2", "space_group": "P-3", "property": "refractive index and optical absorption", "method": {"name": "r²SCAN by independent particles, moved to HSE06's gap, without excitons, local fields, phonons or spin–orbit coupling", "program": "dft", "known_error": "In our tests on 54 crystals with direct gaps over 1.2 eV, it missed the refractive index measured below the gap by 3% on average, while Abbe numbers were about a quarter too high, and absorption near the edge was often only half the measured."}, "notes": ["The onsets share the error of HSE06's gap. In our tests on 19 crystals other than halides to which it gave over 6 eV, HSE06 missed the measured gap, mostly an edge of absorption, by 0.65 eV on average, and was usually too narrow.", "The remaining notes are on the crystal's structure and ground state.", "Rough estimates, from structures that learned potentials relaxed, put some other structures of this formula higher, and DFT didn't calculate them.", "Nearly all the compounds of Fr from which the hull is built are copies of like elements' compounds, so a missing competing phase is likelier than usual.", "The gap in r²SCAN is typically 20 to 30% too narrow, by our tests."], "values": {"refractive_index_at_long_wavelengths": 1.61, "electronic_permittivity": 2.58, "refractive_index_at_589_nm": 1.62, "refractive_index_at_589_nm_by_polarisation": {"across c": 1.61, "along c": 1.62}, "birefringence_at_long_wavelengths": 0.009, "birefringence_at_589_nm": 0.01, "abbe_number": 77, "onset_of_direct_absorption_at_1_per_μm_eV": 7.62, "onset_above_band_gap_eV": 0.77, "onset_of_direct_absorption_at_10_per_μm_eV": 8.01, "direct_absorption_at_589_nm_per_μm": 0, "efficiency_of_an_ideal_solar_cell_0.5_μm_thick_by_direct_absorption_percent": 0.0}, "structure": {"cell": {"a": 4.821, "c": 9.147}, "sites": [["Fr", "1a", 0, 0, 0], ["Ga", "1b", 0, 0, 0.5], ["S", "2d", "1/3", "2/3", 0.3198], ["O", "2d", "1/3", "2/3", 0.1609], ["O", "6g", 0.0666, 0.3563, 0.3736]], "relaxed_in": "r²SCAN", "starting_structure": "a guess, made by putting other elements into another crystal's structure, with its cell estimated from like compounds, by learned potentials and a fit to DFT's volumes"}, "ground_state": {"method": "r²SCAN", "program": "dft", "energy_above_hull_meV_per_atom": 0, "magnetic_order": "none"}, "notes_on_the_results": {"notes": ["Every transition is moved up by 1.22 eV, which makes the least direct gap 6.97 eV, as in HSE06. The band gap in HSE06 is 6.85 eV, and without phonons nothing is absorbed between the two.", "The transition across r²SCAN's least direct gap, at Γ, is forbidden or nearly so: its Kane energy 2|p|²/m is under 0.01 eV. The first transition at that point whose mean Kane energy is 1 eV or more lies 1.75 eV higher.", "Direct absorption that is under 1 per μm, but can still matter in a thick piece, begins at the least direct gap of 6.97 eV.", "Some polarisation reaches 1 per μm at 7.47 eV, and at 7.91 eV all of them do, a spread of 0.43 eV. By axis, it is first reached at 7.91 eV across c and 7.47 eV along c.", "Up to 14 eV, the mean ε₂, smoothed by 0.1 eV, has 6 peaks, of which the lowest in energy and the most prominent are 1.2 at 8.1 eV, 1.4 at 8.5 eV, 3.6 at 12.2 eV and 3.8 at 13.4 eV."]}, "run_times": {"this_property": ["HSE06 single point (12 atoms, 32 k-points): 13 s on 16 vCPUs (Intel Xeon).", "r²SCAN single point with independent-particle optics, 2 runs (12 atoms, 108 k-points): 25 s (1 k-point for the optics, 27 empty bands) and 14 min (42 empty bands, k·p interpolation between the k-points) on 4 vCPUs (Intel Xeon).", "Together these used 61 vCPU-minutes."]}}